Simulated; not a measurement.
{"material": "WNi₄ on CdS(0001)", "family": "metallic compounds on III–V and II–VI semiconductors", "design": {"semiconductor": "CdS", "face": "(0001)", "contact": "WNi4"}, "name": "WNi₄ on CdS(0001)", "semiconductor": "CdS", "semiconductor_face": "(0001)", "contact": "WNi4", "contact_structure": "relaxed from COD 1523560", "contact_space_group": "I4/m", "spin": "none, so any magnetic order is left out", "terminating_element": null, "segregated_element": null, "method": "Periodic cells of alternating semiconductor and contact, each with two interfaces and its own orientation of the contact, which takes the strain. The learned potential PET-MAD chose each cell's endings and arrangement. Our DFT code then relaxed all but the semiconductor's middle in r²SCAN (PAW, 480 eV). A barrier joins r²SCAN's Fermi level to the bulk's HSE06 band edges through the electrostatic potential in that middle, with spin–orbit coupling in the valence edge. It is the named face's, and the interface energy is the mean of that face's and the opposite one's. The interface energy is against the bulk semiconductor and the strained contact, whose strain energy is the learned potential's, at the chemical potentials given, which are in the middle of any range that is left free, and against the pure element for any added atoms. That with no reservoir has each cell at the potentials that favour it least, of those that the two crystals allow. A relaxation has settled once its forces are under 0.12 eV/Å and the next step promises under 0.03 eV, or once they are under 0.35 eV/Å and two steps have gained under 0.03 eV.", "check_against_measurements": {"summary": "This method failed its comparison with measurements on such contacts. Against 47 published barriers of cleanly laid contacts on III–V crystals, nearly all pure metals and two on an antimony-covered face, it was 0.30 eV off (root mean square), and 0.19 eV too low on average. The difference between two contacts on one crystal was 0.22 eV off, which is worse than the 0.17 eV of predicting none, though the difference between two semiconductors under one metal did beat that. These compounds, the ordered alloys and interface energies are unchecked. So these values are this method's, and aren't known to be a real contact's.", "properties": {}}, "notes": ["with one cell, the barrier is that of the arrangement found, and another search could give a different one", "on this polar face the barrier is rough, as the potential's slope in the semiconductor's middle is followed in a straight line to the face", "every interface is clean and at 0 K; the search lets the outer 3 to 4 Å of each crystal mix, which for a reactive metal can take up most or all of the contact, as that may be only 11 Å thick", "the search is short and can miss the lowest arrangement, and the barriers have no image lowering or band bending", "the k-mesh is shifted to leave out the zone's centre, so states at a band's very edge aren't sampled; a negative barrier means that the Fermi level lies in the band, and its size is rough", "VASP supplied the band edges' small steps from the k-mesh to the true extrema, and the spin–orbit shift", "the search could add or remove outer atoms, so the element that meets the contact needn't be the one that usually ends this face", "the comparison with measurements above has no II–VI crystal; in a separate one, electron barriers on ZnS, ZnTe and CdTe were nearly 0.4 eV too low"], "caution": "Some of these results are doubtful; see the notes after them.", "electron_barrier_eV": 0.14, "hole_barrier_eV": 2.02, "hse06_band_gap_eV": 2.16, "interface_energy_J_per_m2": 0.85, "interface_energy_with_no_reservoir_J_per_m2": 1.54, "values_are": "means over the cells", "cells_without_a_result": 0, "barrier_standard_error_eV": 0.14, "barrier_standard_error_is": "from the 0.14 eV by which such a contact's cells usually scatter", "chemical_potentials_against_the_elements_eV": {"Cd": -0.81, "S": -0.81, "W": -0.15, "Ni": -0.04}, "cells": [{"contact_face": "(110)", "contact_strains_percent": [3.8, 2.7], "area_angstrom2": 60.2, "formula": "Cd26Ni57S32W12", "electron_barrier_eV": 0.14, "hole_barrier_eV": 2.02, "interface_energy_J_per_m2": 0.85, "rough_electron_barrier_at_the_opposite_face_eV": 1.5, "depth_of_the_deepest_atom_whose_bonding_differs_from_the_bulks_angstrom": 3.4, "k_mesh": [4, 4, 1], "largest_force_eV_per_angstrom": 0.057, "relaxation_settled": true, "thickest_mixed_layer_angstrom": 0.3, "contact_atoms": 69, "contact_atoms_over_3.6_angstrom_from_the_semiconductors": 40, "structure_from_the_learned_potential": {"lattice_angstrom": [[0.0, 7.223, 0.0], [-8.341, 0.0, 0.0], [1.737, -1.815, 37.089]], "species": ["Ni", "Ni", "Ni", "Ni", "W", "W", "W", "W", "Ni", "Ni", "Ni", "Ni", "Ni", "Ni", "Ni", "Ni", "S", "Ni", "Ni", "Cd", "S", "S", "Cd", "S", "S", "S", "S", "Cd", "Cd", "Cd", "Cd", "S", "S", "S", "S", "Cd", "Cd", "Cd", "Cd", "S", "S", "S", "S", "Cd", "Cd", "Cd", "Cd", "S", "S", "S", "S", "Cd", "Cd", "Cd", "Cd", "S", "S", "S", "S", "Cd", "Cd", "Cd", "Cd", "S", "S", "S", "S", "Cd", "Cd", "Cd", "Cd", "S", "S", "S", "S", "Ni", "Ni", "Ni", "S", "Ni", "Ni", "Ni", "Ni", "Ni", "Ni", "Ni", "Ni", "Ni", "Ni", "Ni", "Ni", "W", "W", "W", "W", "Ni", "Ni", "Ni", "Ni", "Ni", "Ni", "Ni", "Ni", "Ni", "Ni", "Ni", "Ni", "Ni", "Ni", "Ni", "Ni", "W", "W", "W", "W", "Ni", "Ni", "Ni", "Ni", "Ni", "Ni", "Ni", "Ni", "Ni", "Ni", "Ni", "Ni"], "cartesian_positions_angstrom": [[-5.015, 4.629, -15.25], [-4.971, 1.018, -15.248], [-0.833, 6.404, -15.225], [-0.839, 2.87, -15.205], [-6.696, 2.832, -14.55], [-6.699, 6.437, -14.529], [-2.556, 1.019, -14.423], [-2.491, 4.637, -14.42], [-8.416, 1.023, -13.782], [-4.243, 6.411, -13.679], [-4.242, 2.82, -13.662], [-8.403, 4.65, -13.57], [-5.899, 1.033, -13.055], [-1.725, 6.568, -12.892], [-1.769, 2.694, -12.867], [-5.953, 4.625, -12.874], [-3.737, 4.595, -12.366], [-7.598, 2.693, -12.241], [-7.571, 6.62, -12.194], [-3.748, 0.727, -11.492], [-7.706, 4.65, -11.445], [-6.635, 1.09, -11.105], [-1.047, 1.189, -10.722], [-1.984, 3.484, -9.106], [-4.087, 0.032, -9.019], [-6.124, 3.681, -8.863], [-0.134, 0.076, -8.617], [-6.247, 6.066, -8.125], [-4.073, 2.455, -8.065], [-2.144, 5.832, -8.088], [-8.194, 2.618, -7.985], [-6.256, 6.019, -5.5], [-8.341, 2.408, -5.5], [-2.085, 6.019, -5.5], [-4.17, 2.408, -5.5], [-4.17, 7.223, -4.666], [-6.256, 3.612, -4.666], [0.0, 0.0, -4.666], [-2.085, 3.612, -4.666], [-4.17, 7.223, -2.112], [-6.256, 3.612, -2.112], [0.0, 0.0, -2.112], [-2.085, 3.612, -2.112], [-6.256, 6.019, -1.277], [-8.341, 2.408, -1.277], [-2.085, 6.019, -1.277], [-4.17, 2.408, -1.277], [-6.256, 6.019, 1.277], [-8.341, 2.408, 1.277], [-2.085, 6.019, 1.277], [-4.17, 2.408, 1.277], [-4.17, 7.223, 2.112], [-6.256, 3.612, 2.112], [0.0, 0.0, 2.112], [-2.085, 3.612, 2.112], [-4.17, 7.223, 4.666], [-6.256, 3.612, 4.666], [0.0, 0.0, 4.666], [-2.085, 3.612, 4.666], [-6.256, 6.019, 5.5], [-8.341, 2.408, 5.5], [-2.085, 6.019, 5.5], [-4.17, 2.408, 5.5], [-4.151, 2.421, 8.046], [-2.102, 5.942, 8.074], [-8.256, 2.495, 8.067], [-6.339, 6.03, 8.088], [-4.195, 7.222, 8.65], [-0.076, 0.088, 8.762], [-2.046, 3.545, 9.035], [-6.194, 3.646, 9.046], [-1.454, 1.039, 11.004], [-4.319, 6.362, 11.279], [-4.455, 2.988, 11.311], [-0.037, 4.617, 11.288], [-2.256, 2.895, 11.651], [-6.201, 4.547, 11.655], [-2.187, 6.404, 11.736], [-6.782, 0.976, 11.969], [-3.776, 1.03, 12.45], [-8.01, 2.785, 12.426], [-8.024, 6.433, 12.429], [-3.777, 4.648, 12.517], [-5.505, 6.538, 13.14], [-5.502, 2.713, 13.219], [-1.339, 1.036, 13.232], [-1.261, 4.609, 13.188], [-3.028, 2.841, 14.036], [-3.032, 6.424, 14.048], [-7.175, 4.62, 14.023], [-7.248, 1.009, 14.054], [-4.754, 4.626, 14.815], [-0.568, 6.417, 14.816], [-0.556, 2.832, 14.826], [-4.671, 1.008, 14.843], [-2.242, 4.625, 15.54], [-2.233, 1.018, 15.548], [-6.409, 6.434, 15.536], [-6.412, 2.81, 15.554], [-8.104, 4.631, 16.375], [-8.112, 1.007, 16.377], [-3.933, 6.414, 16.372], [-3.937, 2.831, 16.374], [-1.457, 6.426, 17.131], [-1.455, 2.824, 17.138], [-5.638, 1.009, 17.133], [-5.631, 4.624, 17.13], [-7.313, 6.432, 17.947], [-7.313, 2.818, 17.932], [-3.138, 1.012, 17.916], [-3.131, 4.625, 17.929], [-0.671, 1.007, 18.726], [-0.663, 4.63, 18.726], [-4.841, 2.818, 18.704], [-4.832, 6.428, 18.699], [-2.356, 6.43, 19.491], [-2.37, 2.815, 19.483], [-6.54, 1.015, 19.495], [-6.537, 4.62, 19.486], [-8.227, 6.434, 20.341], [-8.234, 2.816, 20.28], [-4.032, 1.01, 20.263], [-4.037, 4.622, 20.272], [-1.564, 1.029, 21.069], [-1.564, 4.605, 21.062], [-5.768, 2.821, 21.047], [-5.732, 6.426, 21.02]]}, "structure_relaxed_in_r2scan": {"lattice_angstrom": [[0.0, 7.223, 0.0], [-8.341, 0.0, 0.0], [1.697, -1.821, 37.068]], "species": ["Ni", "Ni", "Ni", "Ni", "W", "W", "W", "W", "Ni", "Ni", "Ni", "Ni", "Ni", "Ni", "Ni", "Ni", "S", "Ni", "Ni", "Cd", "S", "S", "Cd", "S", "S", "S", "S", "Cd", "Cd", "Cd", "Cd", "S", "S", "S", "S", "Cd", "Cd", "Cd", "Cd", "S", "S", "S", "S", "Cd", "Cd", "Cd", "Cd", "S", "S", "S", "S", "Cd", "Cd", "Cd", "Cd", "S", "S", "S", "S", "Cd", "Cd", "Cd", "Cd", "S", "S", "S", "S", "Cd", "Cd", "Cd", "Cd", "S", "S", "S", "S", "Ni", "Ni", "Ni", "S", "Ni", "Ni", "Ni", "Ni", "Ni", "Ni", "Ni", "Ni", "Ni", "Ni", "Ni", "Ni", "W", "W", "W", "W", "Ni", "Ni", "Ni", "Ni", "Ni", "Ni", "Ni", "Ni", "Ni", "Ni", "Ni", "Ni", "Ni", "Ni", "Ni", "Ni", "W", "W", "W", "W", "Ni", "Ni", "Ni", "Ni", "Ni", "Ni", "Ni", "Ni", "Ni", "Ni", "Ni", "Ni"], "cartesian_positions_angstrom": [[-5.028, 4.637, -15.253], [-4.977, 1.022, -15.245], [-0.849, 6.428, -15.213], [-0.852, 2.859, -15.187], [-6.703, 2.835, -14.568], [-6.707, 6.451, -14.539], [-2.558, 1.023, -14.439], [-2.486, 4.647, -14.459], [-8.437, 1.023, -13.743], [-4.254, 6.391, -13.683], [-4.258, 2.853, -13.68], [-8.388, 4.668, -13.59], [-5.896, 1.046, -13.044], [-1.756, 6.562, -12.888], [-1.815, 2.72, -12.876], [-5.946, 4.632, -12.873], [-3.691, 4.584, -12.37], [-7.594, 2.721, -12.266], [-7.528, 6.618, -12.19], [-3.76, 0.729, -11.504], [-7.696, 4.657, -11.454], [-6.651, 1.128, -11.118], [-1.068, 1.219, -10.728], [-1.981, 3.464, -9.096], [-4.094, 0.016, -9.024], [-6.113, 3.669, -8.853], [-0.131, 0.055, -8.646], [-6.244, 6.057, -8.124], [-4.066, 2.433, -8.057], [-2.142, 5.833, -8.086], [-8.185, 2.592, -7.99], [-6.256, 6.019, -5.5], [-8.341, 2.408, -5.5], [-2.085, 6.019, -5.5], [-4.17, 2.408, -5.5], [-4.17, 7.223, -4.666], [-6.256, 3.612, -4.666], [0.0, 0.0, -4.666], [-2.085, 3.612, -4.666], [-4.17, 7.223, -2.112], [-6.256, 3.612, -2.112], [0.0, 0.0, -2.112], [-2.085, 3.612, -2.112], [-6.256, 6.019, -1.277], [-8.341, 2.408, -1.277], [-2.085, 6.019, -1.277], [-4.17, 2.408, -1.277], [-6.256, 6.019, 1.277], [-8.341, 2.408, 1.277], [-2.085, 6.019, 1.277], [-4.17, 2.408, 1.277], [-4.17, 7.223, 2.112], [-6.256, 3.612, 2.112], [0.0, 0.0, 2.112], [-2.085, 3.612, 2.112], [-4.17, 7.223, 4.666], [-6.256, 3.612, 4.666], [0.0, 0.0, 4.666], [-2.085, 3.612, 4.666], [-6.256, 6.019, 5.5], [-8.341, 2.408, 5.5], [-2.085, 6.019, 5.5], [-4.17, 2.408, 5.5], [-4.159, 2.419, 8.039], [-2.106, 5.944, 8.073], [-8.255, 2.493, 8.052], [-6.346, 6.04, 8.079], [-4.202, 7.218, 8.68], [-0.082, 0.086, 8.785], [-2.041, 3.54, 9.051], [-6.199, 3.654, 9.046], [-1.378, 1.061, 11.021], [-4.313, 6.346, 11.296], [-4.445, 2.991, 11.335], [-0.035, 4.622, 11.294], [-2.278, 2.878, 11.642], [-6.205, 4.546, 11.653], [-2.192, 6.439, 11.754], [-6.734, 0.958, 11.988], [-3.814, 1.028, 12.461], [-7.998, 2.757, 12.414], [-8.004, 6.442, 12.448], [-3.74, 4.651, 12.536], [-5.482, 6.495, 13.168], [-5.474, 2.764, 13.254], [-1.361, 1.036, 13.247], [-1.245, 4.608, 13.19], [-3.023, 2.827, 14.056], [-3.03, 6.438, 14.075], [-7.176, 4.61, 14.046], [-7.232, 1.009, 14.055], [-4.735, 4.627, 14.856], [-0.549, 6.417, 14.831], [-0.536, 2.829, 14.833], [-4.663, 1.01, 14.865], [-2.205, 4.627, 15.534], [-2.21, 1.018, 15.561], [-6.383, 6.431, 15.548], [-6.388, 2.812, 15.571], [-8.102, 4.632, 16.372], [-8.107, 1.007, 16.364], [-3.934, 6.419, 16.38], [-3.935, 2.83, 16.374], [-1.449, 6.426, 17.143], [-1.443, 2.825, 17.14], [-5.63, 1.009, 17.145], [-5.627, 4.626, 17.148], [-7.326, 6.432, 17.952], [-7.327, 2.817, 17.936], [-3.147, 1.014, 17.917], [-3.146, 4.624, 17.928], [-0.679, 1.01, 18.713], [-0.672, 4.629, 18.715], [-4.849, 2.818, 18.7], [-4.845, 6.428, 18.7], [-2.353, 6.431, 19.479], [-2.369, 2.818, 19.464], [-6.542, 1.019, 19.491], [-6.543, 4.618, 19.488], [-8.249, 6.435, 20.323], [-8.251, 2.816, 20.264], [-4.056, 1.015, 20.244], [-4.064, 4.62, 20.255], [-1.596, 1.029, 21.048], [-1.6, 4.609, 21.045], [-5.796, 2.823, 21.043], [-5.77, 6.428, 21.022]]}}], "notes_on_the_results": {"notes": ["in cell 1 the two interfaces together are rich in the semiconductor's anions, as the search could choose among a face's endings and add atoms; a real contact with fewer to draw on could have another barrier", "at electron barriers under 0.18 eV the Fermi level is inside r²SCAN's own conduction band, whose electrons may hold the barrier up", "the search could add or remove atoms at the chemical potentials given, as if from a reservoir, and the interface energy includes what that gained; had the two crystals been their only source, with pure elements left over, the same cells would give 1.54 J/m², or less if those elements reacted in turn", "the calculated gap is 0.2 to 0.4 eV narrower than the measured one"]}, "run_times": ["structure search with the learned potential PET-MAD (127 atoms): 677 s on 16 vCPUs (Intel Xeon).", "r²SCAN relaxation in our DFT code (127 atoms): 256 s on 16 vCPUs (Intel Xeon).", "r²SCAN single point in our DFT code (127 atoms): 992 s on 16 vCPUs (AMD EPYC)."]}